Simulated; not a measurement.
{"formula": "Ni2SnS3", "space_group": "P-3m1", "property": "Bader charges", "method": {"name": "r²SCAN, with Bader's analysis of the density", "program": "our DFT code", "known_error": "In our tests on over 100 crystals, our DFT code's and VASP's mean charges of an element differed by 0.01 e in the median, and by about 0.3 e at most, in perchlorates, where our DFT code's match a calculation with all the electrons."}, "notes": ["Sites are numbered by element in the order of the structure's list, and are given only where an element's atoms differ by 0.05 e or more.", "A Bader charge is not an oxidation state: in a salt it's usually smaller, and in an alloy it also counts how the atoms share the space.", "Our own script averages the atoms' charges, and gives any maximum of the density on a bond between two like atoms of a non-metal or metalloid to those atoms.", "Electrons between the atoms, as in an electride, count as an atom's unless the density has a maximum there.", "The values leave out spin–orbit coupling.", "The remaining notes are on the crystal's structure and ground state.", "Without a U, r²SCAN can turn an insulating sulfide or selenide with moments into a metal, as r²SCAN did GaV₄S₈ in our tests, though most such metals had no gap in HSE06 either.", "r²SCAN can give a metal moments that are too large, or that the real one lacks, and can choose the wrong order."], "caution": "The crystal's structure or ground state is in some doubt; see the notes after the results.", "values": {"mean_charges_e": {"Ni": 0.55, "Sn": 0.98, "S": -0.69}, "charges_of_unlike_sites_e": {"Ni1": 0.82, "Ni2": 0.46}, "mean_basin_volumes_Å3": {"Ni": 11.0, "Sn": 20.5, "S": 20.7}}, "structure": {"cell": {"a": 6.888, "c": 5.086}, "sites": [["Ni", "1a", 0, 0, 0], ["Ni", "3e", 0.5, 0, 0], ["Sn", "2d", "1/3", "2/3", 0.3883], ["S", "6i", 0.1769, 0.8231, 0.779]], "relaxed_in": "r²SCAN", "starting_structure": "a calculated one from the Alexandria database"}, "ground_state": {"method": "r²SCAN", "program": "our DFT code", "energy_above_hull_meV_per_atom": 59, "magnetic_order": "antiferromagnetic"}, "notes_on_the_results": {"notes": ["The remaining notes are on the crystal's structure and ground state.", "A non-collinear magnetic order, of which none was calculated, is likely to be lower."]}, "run_times": {"this_property": ["Our DFT code, r²SCAN single point with Bader charges (24 atoms, 288 k-points, spin-polarised): 1.8 min on 16 vCPUs (AMD EPYC)."]}}